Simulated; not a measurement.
{"formula": "HgZnS2", "space_group": "P-4m2", "property": "point defect", "of": {"defect": "S on Zn's site"}, "method": {"name": "HSE06 supercell at one k-point, with the atoms held where r²SCAN left them after a search in PBEsol, and corrected for its size", "program": "VASP 6.6.1, with our DFT code for the band gap and the permittivities, and pydefect 0.10.1 for the correction"}, "notes": ["Charges from +4 to −2 were calculated, in a supercell of 48 atoms whose images lie 10.6 Å apart. There, at one mean-value k-point, away from Γ, VASP relaxed 27 defect structures with PBEsol, and then, with r²SCAN, the best at each charge that the defect held. A relaxation stops, often at its first step in the second functional, once it is predicted to gain under 4 meV more in the first or 8 meV in the second, and that gain is counted. One that runs out of steps may have up to 50 meV left. The size correction (after Kumagai and Oba) uses a static permittivity of 11.9 to 17.4 by axis.", "Only the nearest neighbours are listed, so longer bonds may be left out."], "caution": "Some of these results are doubtful; see the notes after them.", "values": {"host_band_gap_eV": 1.54, "stable_charges": [2, 1, 0], "transition_levels": [{"charges": "+2/+1", "above_valence_band_eV": 0.07, "below_conduction_band_eV": 1.47}, {"charges": "+1/0", "above_valence_band_eV": 0.63, "below_conduction_band_eV": 0.91}]}, "structure": {"cell": {"a": 3.963, "c": 5.744}, "sites": [["Hg", "1a", 0, 0, 0], ["Zn", "1c", 0.5, 0.5, 0.5], ["S", "2g", 0, 0.5, 0.28]], "relaxed_in": "r²SCAN", "starting_structure": "a calculated one from the Open Quantum Materials Database"}, "ground_state": {"method": "r²SCAN", "program": "our DFT code", "energy_above_hull_meV_per_atom": 34, "magnetic_order": "none"}, "notes_on_the_results": {"notes": ["VASP then ran HSE06 on six of the defect's structures and on the perfect cell, with the atoms held. Those are the states that were stable in r²SCAN or might become so, and the hybrid hasn't tested any other charge. The valence-band top is the perfect cell's highest level, moved by r²SCAN's step from its k-point to the true top, and the gap of 1.5 eV is HSE06's by our DFT code. These values leave out spin–orbit coupling, which narrows the ground state's gap by 0.02 eV.", "As the Fermi level rises through the gap, the defect's charge goes from +2 to +1, then 0. (+2/+1) lies 0.07 eV above the valence-band top and 1.47 eV below the conduction-band bottom. (+1/0) lies 0.63 eV above the valence-band top and 0.91 eV below the conduction-band bottom. No negative state was found to be stable in the gap (though the crossing (0/−2) lies only 0.01 eV inside the conduction band).", "Counting from the valence-band top, the study from r²SCAN's energies, in the same gap, has (+2/+1) at 0.16 eV; (+1/0) at 0.64 eV; (0/−1) at 1.43 eV; (−1/−2) at 1.45 eV.", "At a charge of +2, it has 2 S at 2.03 Å, where Zn had 4 S at 2.35 Å (of which 2 S are now 2.68 to 2.86 Å away), and lies 0.4 Å off the site. At a charge of +1, with one unpaired electron and 58% of the atoms' spin on two S, it has 2 S at 2.06 Å, where Zn had 4 S at 2.35 Å (of which 2 S are now 2.92 to 2.95 Å away), and lies 0.6 Å off the site. At a charge of 0, it has 2 S at 2.10 to 2.20 Å, where Zn had 4 S at 2.35 Å (of which 2 S are now 2.77 to 3.25 Å away), and lies 0.9 Å off the site.", "At a charge of +3, HSE06 leaves a force of 0.8 eV/Å, net of any in the perfect cell, on an atom of a localised state that misses being stable by 0.37 eV, so that state might gain up to some tenths of an eV by relaxing.", "That near the valence-band top, and at so high a charge, (+2/+1) may not lie in the gap at all, given the error of the correction for the cell's size.", "The remaining notes are on the crystal's structure and ground state.", "Learned potentials relaxed some other structures of this formula and put them higher, and DFT didn't calculate them, so one may still be lower.", "Without spin–orbit coupling, a narrow gap in r²SCAN of a compound of Sb, Te, Hg or Tl can be too wide as well as too narrow."], "on_the_method": {"known_error": "This sort of defect wasn't checked systematically, but donors' levels deeper than 0.1 eV were 0.3 eV from measured ones on average, and anion vacancies' 0.5 eV."}}, "run_times": {"this_property": ["Our DFT code, r²SCAN single point (4 atoms, 96 k-points): 6 s on 4 vCPUs (AMD EPYC).", "Our DFT code, HSE06 single point with band energies (4 atoms, 245 k-points, bands at 2 k-points): 23 s on 16 vCPUs (AMD EPYC).", "Our DFT code, r²SCAN single point with band energies (4 atoms, 216 k-points, bands at 4 k-points): 6 s on 4 vCPUs (AMD EPYC).", "Our DFT code, r²SCAN DFPT Γ-point phonons, permittivity and Born charges with their ground state (4 atoms, 256 k-points, 864-point k-mesh for the density and further k-points of its own for the field's response): 69 s on 4 vCPUs (AMD EPYC).", "pydefect, finite-size charge corrections, 33 runs: 2 to 3 s each on 4 vCPUs, summing to 69 s.", "Its runs, timed or not, include those on the perfect crystal, and the semilocal search for the defect's structures."]}}